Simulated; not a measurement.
{"formula": "AgBiSnS3", "space_group": "P2_1/m", "property": "electric field gradients and quadrupole couplings", "method": {"name": "r²SCAN+rVV10", "program": "dft", "known_error": "In our tests on 74 crystals, 83 quadrupole couplings of various elements lay typically 10% from the measured ones, and within 25% four times in five, though small ones can be far off."}, "notes": ["The gradients are for atoms at rest. Vzz is the tensor's principal value of largest size. A coupling is the size of eQVzz/h, for the isotope's tabulated quadrupole moment Q (Stone, IAEA, INDC(NDS)-0833, 2021, and for Bi arXiv:2503.19488). A site's number counts its element's sites in the structure's order. The gradients are calculated with harder PAW data than usual, which can change the gradients at elements other than Bi by about a tenth.", "Spin–orbit coupling is left out, which can move the gradients at and beside Bi and Sn. In our tests it moved some heavy elements' by next to nothing, and Bi's in Bi₂Se₃ by over half.", "The remaining notes are on the crystal's structure and ground state.", "r²SCAN+rVV10 puts Cu's and Ag's filled d levels too high, so such a compound's gap is typically 0.6 to 1.1 eV too narrow, and can close.", "With spin–orbit coupling a gap in r²SCAN+rVV10 is usually too narrow, so it needn't be nearer the real one than the gap without."], "values": {"sites": {"Ag": {"Vzz_1e21_V_per_m2": -5.27, "asymmetry": 0.67}, "Bi": {"Vzz_1e21_V_per_m2": 11.3, "asymmetry": 0.37, "Vzz_axis": "at 71° to its shortest bond (to S)", "isotope": "209Bi", "quadrupole_coupling_size_MHz": 115, "highest_NQR_line_MHz": 19.0}, "Sn": {"Vzz_1e21_V_per_m2": 6.49, "asymmetry": 0.17}, "S1": {"Vzz_1e21_V_per_m2": 1.81, "asymmetry": 0.12, "isotope": "33S", "quadrupole_coupling_size_MHz": 3.04, "highest_NQR_line_MHz": 1.52}, "S2": {"Vzz_1e21_V_per_m2": -3.12, "asymmetry": 0.77, "isotope": "33S", "quadrupole_coupling_size_MHz": 5.24, "highest_NQR_line_MHz": 2.86}, "S3": {"Vzz_1e21_V_per_m2": 1.65, "asymmetry": 0.8, "isotope": "33S", "quadrupole_coupling_size_MHz": 2.77, "highest_NQR_line_MHz": 1.52}}}, "structure": {"cell": {"a": 8.825, "b": 3.921, "c": 8.514, "beta": 98.43}, "sites": [["Ag", "2e", 0.1026, 0.25, 0.0695], ["Bi", "2e", 0.6408, 0.25, 0.6802], ["Sn", "2e", 0.7696, 0.25, 0.2168], ["S", "2e", 0.336, 0.25, 0.581], ["S", "2e", 0.3904, 0.25, 0.1118], ["S", "2e", 0.9998, 0.25, 0.7562]], "relaxed_in": "r²SCAN+rVV10", "starting_structure": "a calculated one from the Alexandria database"}, "ground_state": {"method": "r²SCAN+rVV10", "program": "dft", "energy_above_hull_meV_per_atom": 111, "magnetic_order": "none"}, "notes_on_the_results": {"notes": ["By Löwdin's projections, Bi's p orbital along the axis of Vzz holds 0.73 electrons, and the two across it 0.75 each on average. These counts move charge from anions to cations, so they compare only between sites with like neighbours, and to about 0.03 electron. In our tests an imbalance of under 0.2 electron followed the gradient poorly."]}, "run_times": {"this_property": ["r²SCAN+rVV10 single point with electric field gradients (12 atoms, 150 k-points, 800 eV cutoff): 21 s on 16 vCPUs (AMD EPYC).", "r²SCAN+rVV10 single point (12 atoms, 150 k-points): 10 s on 16 vCPUs (AMD EPYC).", "Together these used 8.3 vCPU-minutes."]}}